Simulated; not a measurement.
{"series": "C on Zr's site in different crystals", "what_changes": "the host, in order of its band gap", "about": "These values are gathered from the members' own records, and the series may have further members that aren't given here. A pair of members is compared in the methods that have both. The methods disagree on it if two put it in opposite orders, each by more than any stated margin, and it's otherwise too close to tell if one is within that margin. Signs are counted likewise. A percentage is null where the mean size is within the margin. Agreement between methods doesn't show that they're right.", "quantities": [{"quantity": "the donor level, at which it stops being positive, in eV below the conduction-band bottom", "methods_and_checks": ["Each member is one guest atom in a supercell at one k-point, corrected for the cell's size, and usually by a larger cell in r²SCAN, which in narrow gaps has four. With VASP its structures were searched for in PBEsol and relaxed in r²SCAN, with rVV10 where that is named. The hybrids HSE06 and DD-RSH-CAM, in our DFT code, start mainly from those and from each other's, and r²SCAN's levels are set against HSE06's band edges, so the three aren't independent. Spin–orbit coupling is left out. Where an element has several sites, members may be on different ones. A value that isn't settled is left out, and the members' own records have further doubts. On 104 measured levels r²SCAN was 14% of the gap off on average, which passed our mark. It missed on 3d metals on a site and in Ge. On 105 measured levels HSE06 was 13% of the gap off on average, which passed our mark. It missed on 3d metals on a site, on interstitials and in Ge. On 98 measured levels DD-RSH-CAM was 16% of the gap off on average, which passed our mark. It missed on 3d metals on a site, on interstitials, in Ge, on single acceptors, on interstitial hydrogen and on 3d metals. The tests of the method as it's run here weren't blind: the calculation, and our rules for which values count, were refined after results on those cases had been seen, though nothing was fitted to them. In earlier blind tests against measurement, all three passed our mark on hydrogen and missed it on single donors, and r²SCAN passed it on 3d metals and missed it on single acceptors. A level in the gap is never negative, so the tally of signs says nothing here."], "members": [{"member": "PbZrO3 (Pbam)", "note": "It is (+2/0) in r²SCAN and HSE06. It isn't settled in DD-RSH-CAM. The host is probably unstable at 0 K.", "r²SCAN": 2.97, "HSE06": 3.15}, {"member": "ZrO2 (P2_1/c)", "note": "None is counted, though there may be one, in r²SCAN. It isn't settled in HSE06 and DD-RSH-CAM. It was also given starting structures that our other runs suggested, which other members may have lacked."}, {"member": "HfZrO4 (Cmmm)", "note": "It is (+4/0) in HSE06. It rests on a trapped carrier's orbital in r²SCAN.", "r²SCAN": 4.37, "HSE06": 4.4, "DD-RSH-CAM": 4.73}, {"member": "HfZrO4 (P-1)", "note": "It rests on a trapped carrier's orbital in r²SCAN. It isn't settled in HSE06 and DD-RSH-CAM.", "r²SCAN": 4.43}, {"member": "ZrO2 (Pca2_1)", "note": "It is (+2/0) in HSE06 and DD-RSH-CAM. It rests on a trapped carrier's orbital in r²SCAN.", "r²SCAN": 4.56, "HSE06": 4.53, "DD-RSH-CAM": 4.79}, {"member": "HfZrO4 (P2_1)", "note": "It is (+2/0) in HSE06. It rests on a trapped carrier's orbital in r²SCAN.", "r²SCAN": 4.72, "HSE06": 4.78, "DD-RSH-CAM": 5.04}, {"member": "ZrO2 (P4_2/nmc)", "note": "It is (+2/0) in each method.", "r²SCAN": 4.07, "HSE06": 3.88, "DD-RSH-CAM": 4.15}, {"member": "ZrSiO4 (I4_1/amd)", "note": "It is (+2/0) in HSE06. It rests on a trapped carrier's orbital in r²SCAN.", "r²SCAN": 4.89, "HSE06": 5.37, "DD-RSH-CAM": 5.75}], "agreement": {"margin": 0.05, "all methods": {"on_each_member's_sign": {"agree": 6, "disagree": 0}, "on_each_pair's_order": {"agree": 15, "disagree": 0}}, "HSE06 against r²SCAN": {"on_each_member's_sign": {"agree": 6, "disagree": 0}, "on_each_pair's_order": {"agree": 15, "disagree": 0}, "mean_difference": 0.0883, "mean_absolute_difference_as_percent_of_the_mean_size": 3.8, "mean_absolute_difference_in_changes_between_members_as_percent_of_their_mean_size": 34.2}, "DD-RSH-CAM against r²SCAN": {"on_each_member's_sign": {"agree": 5, "disagree": 0}, "on_each_pair's_order": {"agree": 10, "disagree": 0}, "mean_difference": 0.37, "mean_absolute_difference_as_percent_of_the_mean_size": 8.2, "mean_absolute_difference_in_changes_between_members_as_percent_of_their_mean_size": 84.9}}}, {"quantity": "formation energy from the elements at 0 K, with the Fermi level in mid-gap, in eV", "methods_and_checks": ["The guest comes from its element at 0 K, and any atom that it replaces returns to its own, so no compound limits their chemical potentials. The Fermi level is in the middle of HSE06's gap, and each method has its own lowest charge there. The elements have r²SCAN's structures and magnetic orders in each method, but for weak moments and moves worth under 0.05 eV, and any change that r²SCAN found in a larger supercell is added in each. Unless it's noted otherwise, the r²SCAN and rev-vdW-DF2 values are VASP's, shifted by our DFT code's difference from it on single points in r²SCAN. The HSE06 value comes from the same code and supercells as its levels, with no dispersion forces. The rev-vdW-DF2 value comes from single points in VASP on r²SCAN's structures and spins, at each charge within 0.5 eV of the lowest in r²SCAN. HSE06's and rev-vdW-DF2's formation energies haven't been checked against measurements."], "members": [{"member": "PbZrO3 (Pbam)", "note": "HSE06's value rests on elemental Zr, and a hybrid is poorly suited to a metal with partly filled d bands. The shift of VASP's values is 0.25 eV downwards. The host is probably unstable at 0 K.", "r²SCAN": 8.55, "HSE06": 7.98, "rev-vdW-DF2": 8.42}, {"member": "ZrO2 (P2_1/c)", "note": "HSE06's value rests on elemental Zr, and a hybrid is poorly suited to a metal with partly filled d bands. It was also given starting structures that our other runs suggested, which other members may have lacked.", "r²SCAN": 9.09, "HSE06": 8.68, "rev-vdW-DF2": 8.65}, {"member": "HfZrO4 (Cmmm)", "note": "HSE06's value rests on elemental Zr, and a hybrid is poorly suited to a metal with partly filled d bands.", "r²SCAN": 9.68, "HSE06": 9.38, "rev-vdW-DF2": 9.14}, {"member": "HfZrO4 (P-1)", "note": "HSE06's value rests on elemental Zr, and a hybrid is poorly suited to a metal with partly filled d bands. The shift of VASP's values is 0.21 eV downwards.", "r²SCAN": 9.27, "HSE06": 8.86, "rev-vdW-DF2": 8.83}, {"member": "ZrO2 (Pca2_1)", "note": "HSE06's value rests on elemental Zr, and a hybrid is poorly suited to a metal with partly filled d bands. The shift of VASP's values is 0.21 eV downwards.", "r²SCAN": 9.1, "HSE06": 8.7, "rev-vdW-DF2": 8.62}, {"member": "HfZrO4 (P2_1)", "note": "HSE06's value rests on elemental Zr, and a hybrid is poorly suited to a metal with partly filled d bands. The shift of VASP's values is 0.20 eV downwards.", "r²SCAN": 9.27, "HSE06": 8.89, "rev-vdW-DF2": 8.81}, {"member": "ZrO2 (P4_2/nmc)", "note": "HSE06's value rests on elemental Zr, and a hybrid is poorly suited to a metal with partly filled d bands. The shift of VASP's values is 0.22 eV downwards.", "r²SCAN": 9.42, "HSE06": 9.03, "rev-vdW-DF2": 8.91}, {"member": "ZrSiO4 (I4_1/amd)", "note": "HSE06's value rests on elemental Zr, and a hybrid is poorly suited to a metal with partly filled d bands. The shift of VASP's values is 0.24 eV downwards.", "r²SCAN": 13.99, "HSE06": 13.59, "rev-vdW-DF2": 13.28}], "agreement": {"margin": 0.1, "all methods": {"on_each_member's_sign": {"agree": 8, "disagree": 0}, "on_each_pair's_order": {"agree": 24, "disagree": 0, "too_close_to_tell": 4}}, "HSE06 against r²SCAN": {"on_each_member's_sign": {"agree": 8, "disagree": 0}, "on_each_pair's_order": {"agree": 26, "disagree": 0, "too_close_to_tell": 2}, "mean_difference": -0.407, "mean_absolute_difference_as_percent_of_the_mean_size": 4.2, "mean_absolute_difference_in_changes_between_members_as_percent_of_their_mean_size": 5.0}, "rev-vdW-DF2 against r²SCAN": {"on_each_member's_sign": {"agree": 8, "disagree": 0}, "on_each_pair's_order": {"agree": 24, "disagree": 0, "too_close_to_tell": 4}, "mean_difference": -0.464, "mean_absolute_difference_as_percent_of_the_mean_size": 4.7, "mean_absolute_difference_in_changes_between_members_as_percent_of_their_mean_size": 11.4}}}, {"quantity": "the acceptor level, at which it turns negative, in eV above the valence-band top", "methods_and_checks": ["Each member is one guest atom in a supercell at one k-point, corrected for the cell's size, and usually by a larger cell in r²SCAN, which in narrow gaps has four. With VASP its structures were searched for in PBEsol and relaxed in r²SCAN, with rVV10 where that is named. The hybrids HSE06 and DD-RSH-CAM, in our DFT code, start mainly from those and from each other's, and r²SCAN's levels are set against HSE06's band edges, so the three aren't independent. Spin–orbit coupling is left out. Where an element has several sites, members may be on different ones. A value that isn't settled is left out, and the members' own records have further doubts. On 104 measured levels r²SCAN was 14% of the gap off on average, which passed our mark. It missed on 3d metals on a site and in Ge. On 105 measured levels HSE06 was 13% of the gap off on average, which passed our mark. It missed on 3d metals on a site, on interstitials and in Ge. On 98 measured levels DD-RSH-CAM was 16% of the gap off on average, which passed our mark. It missed on 3d metals on a site, on interstitials, in Ge, on single acceptors, on interstitial hydrogen and on 3d metals. The tests of the method as it's run here weren't blind: the calculation, and our rules for which values count, were refined after results on those cases had been seen, though nothing was fitted to them. In earlier blind tests against measurement, all three passed our mark on hydrogen and missed it on single donors, and r²SCAN passed it on 3d metals and missed it on single acceptors. A level in the gap is never negative, so the tally of signs says nothing here."], "members": [{"member": "ZrO2 (P2_1/c)", "note": "It is (0/−2) in each method. It was also given starting structures that our other runs suggested, which other members may have lacked.", "r²SCAN": 4.28, "HSE06": 4.45, "DD-RSH-CAM": 5.2}, {"member": "HfZrO4 (Cmmm)", "note": "It is (0/−2) in each method.", "r²SCAN": 4.31, "HSE06": 4.6, "DD-RSH-CAM": 5.41}, {"member": "HfZrO4 (P-1)", "note": "It is (0/−2) in DD-RSH-CAM.", "r²SCAN": 4.32, "HSE06": 4.68, "DD-RSH-CAM": 5.49}, {"member": "ZrO2 (Pca2_1)", "note": "It is (0/−2) in each method.", "r²SCAN": 4.07, "HSE06": 4.28, "DD-RSH-CAM": 5.01}, {"member": "HfZrO4 (P2_1)", "note": "It is (0/−2) in each method.", "r²SCAN": 4.02, "HSE06": 4.27, "DD-RSH-CAM": 5.02}, {"member": "ZrO2 (P4_2/nmc)", "note": "It is (0/−4) in each method.", "r²SCAN": 4.47, "HSE06": 4.5, "DD-RSH-CAM": 5.15}, {"member": "ZrSiO4 (I4_1/amd)", "r²SCAN": 3.71, "HSE06": 4.01, "DD-RSH-CAM": 5.05}], "agreement": {"margin": 0.05, "all methods": {"on_each_member's_sign": {"agree": 7, "disagree": 0}, "on_each_pair's_order": {"agree": 12, "disagree": 2, "too_close_to_tell": 7}}, "HSE06 against r²SCAN": {"on_each_member's_sign": {"agree": 7, "disagree": 0}, "on_each_pair's_order": {"agree": 14, "disagree": 2, "too_close_to_tell": 5}, "mean_difference": 0.23, "mean_absolute_difference_as_percent_of_the_mean_size": 5.5, "mean_absolute_difference_in_changes_between_members_as_percent_of_their_mean_size": 42.6}, "DD-RSH-CAM against r²SCAN": {"on_each_member's_sign": {"agree": 7, "disagree": 0}, "on_each_pair's_order": {"agree": 12, "disagree": 2, "too_close_to_tell": 7}, "mean_difference": 1.02, "mean_absolute_difference_as_percent_of_the_mean_size": 24.5, "mean_absolute_difference_in_changes_between_members_as_percent_of_their_mean_size": 84.6}}}]}